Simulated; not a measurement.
{"title": "Au dissolved in NbC", "series": ["Au in conducting carbides, between the sites", "Au in conducting carbides, on a metal's site", "Au in conducting carbides, on a non-metal's site", "Guests in NbC, between the sites", "Guests in NbC, on the C site", "Guests in NbC, on the Nb site"], "method": "Plane-wave PAW DFT in our DFT code, in a neutral periodic cell of the ideal crystal, of fixed size, at 0 K, with no zero-point energy or spin–orbit coupling. The learned potentials PET-MAD-S 1.6 and PET-OMat-S 1.0 proposed starting structures, and give none of the values. r²SCAN relaxed them with quicker settings: a 2×2×2 k-mesh, a smearing of 0.2 eV, coarser grids, larger cores for a host's late metals, and plane waves that fade out around 390 eV. r²SCAN's energies are single points at those structures, on a 5×5×5 mesh (interpolated from a coarser one) with that cutoff at 450 eV and a search for lower electronic and magnetic states, and are extrapolated from a smearing of 0.1 eV to none. PBEsol, RPBE and optB86b-vdW gave single points on the coarse mesh, with spin only where r²SCAN has moments and with those structures stretched to each one's own lattice, and take r²SCAN's correction for the mesh.", "definitions": "A solution energy is that of putting one guest atom in the crystal, and is positive where that costs energy. The guest comes from face-centred cubic Au. A removed host atom goes to a reservoir at either of two limits. Each is where the host meets that pure element (body-centred cubic Nb; diamond) or, if that comes first, where the other element's vacancies cost nothing. Each method has its own limits, which are named as in r²SCAN. These are outer bounds, which ignore antisites, the host's other compounds and any that the guest would form. A relaxation volume is by how much the defect would swell a free crystal, from the cell's pressure. The strain energy is roughly what that swelling would take off the solution energy, and hasn't been taken off. A route's highest saddle includes the making of any vacancy, and so is its activation energy in equilibrium, along its easiest direction. Routes and sites that aren't listed aren't compared, and may be lower.", "known_errors": "These solution energies haven't been checked against measurements. Interstitials' barriers in compounds haven't been checked against measurements. In compounds, activation energies were on average 51% off the measured ones, and 9 of 10 were too high. That misses our mark for the values. In tests, a final mesh 1.6 times as dense moved 9 solution energies by 0.03 eV on average (0.9% of their size, and 0.06 eV at most). Cells of twice the size moved 15 solution energies by 0.05 eV on average (1.4% of their size, and 0.19 eV at most). VASP in our DFT code's place moved 9 solution energies by 0.01 eV on average (0.3% of their size, and 0.03 eV at most).", "doubts": ["Some of these results are doubtful; see the notes after them."], "host": {"name": "NbC", "structure": "rock salt", "space_group": "Fm-3m (225)", "r²SCAN lattice constants, Å": [4.482, 4.482, 4.482], "r²SCAN bulk modulus, GPa": 311, "supercell": "128 sites, at least 12.68 Å from their images", "formation energy, eV per atom": {"r²SCAN": -0.69, "PBEsol": -0.63, "RPBE": -0.61, "optB86b-vdW": -0.65}, "r²SCAN mean Bader charges, e": {"Nb": 1.85, "C": -1.85}, "r²SCAN chemical potentials, in eV from the pure elements'": {"Nb-rich (where C vacancies cost nothing)": {"Nb": -1.32, "C": -0.06}, "C-rich": {"Nb": -1.38, "C": 0.0}}}, "sites": {"on the Nb site": {"solution energy, eV": {"against pure Nb": {"r²SCAN": 6.82, "PBEsol": 6.8, "RPBE": 6.61, "optB86b-vdW": 6.73}, "Nb-rich (where C vacancies cost nothing)": {"r²SCAN": 5.5, "optB86b-vdW": 5.56}, "C-rich": {"r²SCAN": 5.43, "optB86b-vdW": 5.43}}, "agreement": "r²SCAN, PBEsol, RPBE and optB86b-vdW put its value against pure Nb from 6.61 to 6.82 eV, a spread of 3% of r²SCAN's value.", "in r²SCAN": {"guest's nearest atoms' distances, Å": {"C": [2.32, 2.33, 2.33, 2.35, 2.35, 2.35]}, "guest's Bader charge, e": 0.32, "guest's Bader volume, Å³": 15.1, "guest's moment, μB": 0.0, "relaxation volume, Å³": 3.4, "those distances in the perfect crystal, Å": {"C": [2.24, 2.24, 2.24, 2.24, 2.24, 2.24]}, "guest's distance from the site, Å": 0.03, "largest move of a host atom, Å": 0.1, "strain energy of the fixed cell, eV": 0.01, "atoms around the guest (x y z from it, Å)": "C 0.01 -2.32 0.02; C 0.01 0.02 -2.33; C -2.33 0.02 0.02; C 2.35 0.03 0.02; C 0.02 0.03 2.35; C 0.02 2.35 0.02; Nb -2.23 -2.23 0.03; Nb 0.03 -2.23 -2.23; Nb -2.23 0.04 -2.23; Nb 2.28 0.01 -2.21; Nb 2.27 -2.21 0.01; Nb 0.00 -2.21 2.28; Nb 0.00 2.28 -2.21; Nb -2.21 2.27 0.01; Nb 2.25 0.04 2.24; Nb -2.21 0.01 2.28; Nb 0.03 2.25 2.25; Nb 2.25 2.25 0.03"}}, "on the C site": {"solution energy, eV": {"against pure C": {"r²SCAN": 4.32, "PBEsol": 4.3, "RPBE": 4.25, "optB86b-vdW": 4.29}, "Nb-rich (where C vacancies cost nothing)": {"r²SCAN": 4.26, "optB86b-vdW": 4.17}, "C-rich": {"r²SCAN": 4.32, "optB86b-vdW": 4.29}}, "agreement": "r²SCAN, PBEsol, RPBE and optB86b-vdW put its value against pure C from 4.25 to 4.32 eV, a spread of 2% of r²SCAN's value.", "in r²SCAN": {"guest's nearest atoms' distances, Å": {"Nb": [2.52, 2.52, 2.52, 2.52, 2.52, 2.52], "C": [3.18, 3.18, 3.18, 3.18, 3.18, 3.18, 3.18, 3.18, 3.18, 3.18, 3.18, 3.18]}, "guest's Bader charge, e": -0.99, "guest's Bader volume, Å³": 18.3, "guest's moment, μB": 0.0, "relaxation volume, Å³": 15.9, "those distances in the perfect crystal, Å": {"Nb": [2.24, 2.24, 2.24, 2.24, 2.24, 2.24]}, "guest's distance from the site, Å": 0.0, "largest move of a host atom, Å": 0.28, "strain energy of the fixed cell, eV": 0.17, "atoms around the guest (x y z from it, Å)": "Nb -2.52 0.00 0.00; Nb 0.00 2.52 0.00; Nb 2.52 0.00 0.00; Nb 0.00 0.00 2.52; Nb 0.00 0.00 -2.52; Nb 0.00 -2.52 0.00; C -2.25 2.25 0.00; C -2.25 0.00 2.25; C 0.00 2.25 -2.25; C 2.25 0.00 -2.25; C 2.25 2.25 0.00; C 2.25 -2.25 0.00; C -2.25 0.00 -2.25; C 0.00 -2.25 2.25; C 2.25 0.00 2.25; C 0.00 2.25 2.25; C -2.25 -2.25 0.00; C 0.00 -2.25 -2.25"}}, "added, as an interstitial": {"solution energy, eV": {"r²SCAN": 8.62, "PBEsol": 8.37, "RPBE": 8.32, "optB86b-vdW": 8.47}, "agreement": "r²SCAN, PBEsol, RPBE and optB86b-vdW put it from 8.32 to 8.62 eV, a spread of 3% of r²SCAN's value.", "in r²SCAN": {"form": "The guest is on a site of C, 0.05 Å from its centre. An atom of C (2.2 Å from the guest) lies off the sites, 1.49 Å from an atom of C.", "guest's nearest atoms' distances, Å": {"C": [2.2], "Nb": [2.5, 2.51, 2.54, 2.54, 2.54, 2.59]}, "guest's Bader charge, e": -0.88, "guest's Bader volume, Å³": 17.5, "guest's moment, μB": 0.0, "relaxation volume, Å³": 23.3, "atoms around the guest (x y z from it, Å)": "C 1.07 -1.59 -1.08; Nb 0.00 0.07 2.50; Nb -2.51 0.08 -0.01; Nb 2.53 0.09 -0.11; Nb 0.01 2.54 -0.01; Nb 0.06 0.11 -2.54; Nb -0.22 -2.57 0.21; C 0.17 -2.19 -2.10; C 2.10 -2.21 -0.17; C 2.25 0.04 2.20; C -2.21 0.04 -2.26; C -2.25 0.06 2.24; C 0.02 2.29 2.23; C -2.24 2.29 -0.02; C -0.01 -2.23 2.30; C -2.31 -2.23 0.01; C 2.27 2.29 -0.03; C 0.03 2.29 -2.28; C 2.36 0.10 -2.37", "strain energy of the fixed cell, eV": 0.37}}}, "compared": {"Nb-rich (where C vacancies cost nothing)": {"lowest of these sites": {"r²SCAN": "C site", "optB86b-vdW": "C site"}, "each route's highest saddle over the guest on its lowest site, or in a pair with a vacancy where that lies lower, eV": {"as an interstitial": {"r²SCAN": 8.0, "optB86b-vdW": 8.22}, "by Nb vacancies": {"r²SCAN": 6.63, "optB86b-vdW": 7.25}, "by C vacancies": {"r²SCAN": 3.38, "optB86b-vdW": 3.33}}, "such a pair's depth under the lowest site, with its vacancy paid for and with no clusters, eV": {"on C sites": {"r²SCAN": 0.0, "optB86b-vdW": 0.01}}, "lowest of these routes": {"r²SCAN": "by C vacancies", "optB86b-vdW": "by C vacancies"}}, "C-rich": {"lowest of these sites": {"r²SCAN": "C site", "optB86b-vdW": "C site"}, "each route's highest saddle over the guest on its lowest site, eV": {"as an interstitial": {"r²SCAN": 7.94, "optB86b-vdW": 8.08}, "by Nb vacancies": {"r²SCAN": 6.44, "optB86b-vdW": 6.87}, "by C vacancies": {"r²SCAN": 3.44, "optB86b-vdW": 3.45}}, "lowest of these routes": {"r²SCAN": "by C vacancies", "optB86b-vdW": "by C vacancies"}}}, "notes_on_the_results": {"doubts": ["In PBEsol and RPBE, unlike r²SCAN, this ideal crystal would gain by forming vacancies or its elements at any chemical potentials, so they have no values at the limits. In PBEsol that may come only from a slight distortion of the perfect supercell.", "The route as an interstitial has doubts, which its own record lists.", "The route by Nb vacancies has doubts, which its own record lists.", "The route by C vacancies has doubts, which its own record lists."]}, "run_times": ["r²SCAN relaxation of the perfect supercell, in our DFT code (128 atoms): 99 s on 16 vCPUs (AMD EPYC).", "r²SCAN single points at the full cutoff, on the fine mesh with a search for lower electronic states, and on the coarse mesh, in our DFT code (128 atoms): 531 s on 16 vCPUs (AMD EPYC).", "single points in PBEsol, RPBE, optB86b-vdW, in our DFT code (128 atoms): 107 s on 8 vCPUs (AMD EPYC).", "relaxations of a reference crystal or molecule in each functional, in our DFT code, 8 runs (1 to 8 atoms): 4 to 14 s each on 8 vCPUs (AMD EPYC, Intel Xeon).", "a search for single sites' forms with the learned potential PET-OMat-S 1.0, which only proposes structures, 2 runs (128 atoms): 57 to 90 s each on 4 vCPUs (AMD EPYC).", "r²SCAN relaxations of one site, in our DFT code, 2 runs (128 atoms): 97 to 260 s each on 8 vCPUs (AMD EPYC 9755).", "r²SCAN single points at the full cutoff, on the fine mesh with a search for lower electronic states, and on the coarse mesh, in our DFT code, 5 runs (128 to 129 atoms): 30 to 33 s each on one H100.", "single points in PBEsol, RPBE, optB86b-vdW, in our DFT code, 3 runs (128 to 129 atoms): 11 to 22 s each on one H100.", "a search for forms and paths with the learned potential PET-OMat-S 1.0, which only proposes structures (129 atoms): 1,288 s on 8 vCPUs (AMD EPYC).", "a stretch of the search for the lowest path, which is many r²SCAN relaxations and elastic bands, in our DFT code, 2 runs (129 atoms): 345 to 369 s each on one H100.", "a search for forms and paths with the learned potential PET-MAD-S 1.6, which only proposes structures (129 atoms): 5,102 s on 8 vCPUs (AMD EPYC)."]}